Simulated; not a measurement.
{"formula": "Pt2Ge", "space_group": "P-62m", "property": "phonon-limited electrical resistivity", "method": {"name": "An attempt at harmonic phonons and their coupling to the electrons by linear response in PBEsol, with spin–orbit coupling", "program": "dft", "known_error": "In our tests on 16 heavy metals it gave 0.6 to 1.3 times the measured resistivities, and typically 0.85 times."}, "notes": ["The second relaxation has no spin–orbit coupling.", "It's in PBEsol since the DFT code's linear response in r²SCAN doesn't take spin–orbit coupling.", "The remaining notes are on the crystal's structure and ground state.", "A real form can lie above another if it is made at high pressure or temperature. DFT can also misrank two forms, as r²SCAN puts rutile above anatase, and hcp Co above bcc."], "values": {"resistivity_300K_microohm_cm": null}, "structure": {"cell": {"a": 6.724, "c": 3.558}, "sites": [["Pt", "3f", 0.3782, 0, 0], ["Pt", "3g", 0.7171, 0, 0.5], ["Ge", "1a", 0, 0, 0], ["Ge", "2d", "1/3", "2/3", 0.5]], "relaxed_in": "r²SCAN", "starting_structure": "a calculated one from the Materials Project"}, "ground_state": {"method": "r²SCAN", "program": "dft", "energy_above_hull_meV_per_atom": 69, "magnetic_order": "none"}, "notes_on_the_results": {"notes": ["No value is given. In PBEsol it has an imaginary harmonic phonon, of 0.9i meV at q = (0.33, 0.33, 0) in the reciprocal axes of the cell that is given, which is small enough to be an error of the meshes or the functional. In that phonon, Pt has 82% of the atoms' mean square displacement and Ge 18%. That displacement is 100% in the plane of a and b. Of the mean square motion between Pt and its nearest neighbours (Ge), 38% is along the bonds and the rest across them. There were 2 runs, in which the phonons' mesh, the k-points and the Fermi surface's mesh stood for supercells of the following widths. At 14, 27 and 81 Å, some phonons came out imaginary between the calculated wavevectors. At 17, 35 and 104 Å, a calculated phonon was imaginary, at 0.9i meV. No larger mesh was tried, by our limits on a calculation's memory and time. For the linear response, the crystal was first relaxed again in PBEsol, where its volume is 1.7% smaller and its cell's proportions change by 3%.", "The remaining notes are on the crystal's structure and ground state.", "The crystal lies 69 meV per atom above another structure of this formula, one built by analogy with a form of Pt₂Si, in space group I4/mmm."]}, "run_times": {"this_property": ["PBEsol single point, 2 runs (9 atoms): 9 s (112 k-points) and 25 s (896 k-points) on 4 vCPUs (AMD EPYC).", "PBEsol relaxation (9 atoms, 396 k-points, 6 steps): 27 s on 4 vCPUs (AMD EPYC).", "PBEsol+SOC DFPT electron–phonon coupling with its ground state, Boltzmann resistivity and Eliashberg equations, stopped early after an imaginary phonon, 2 runs (9 atoms): 10 h (360 k-points, 45-point q-mesh) and 12 h (128 k-points, 16-point q-mesh) on 60 vCPUs (Intel Xeon).", "Together these used 1314 vCPU-hours."]}}